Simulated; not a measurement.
{"material": "Cmcm V₂B₃(111) on P4/mmm PdHg(110)", "family": "joints between two conductors", "design": {"substrate": "PdHg", "film": "V2B3", "fit": 1}, "method": "One abrupt interface between two stoichiometric slabs in vacuum, at 0 K, with the film strained to the substrate. Indices are on the axes of each space group's standard setting. Each crystal was relaxed beforehand in r²SCAN+rVV10 in VASP. The learned potential PET-MAD ranked its faces and endings, and with D3 chose the arrangement, and but for magnetic metals and some other magnets set the film's thinning and inner displacements and each slab's far face, which DFT holds as they are. r²SCAN+rVV10 in our DFT code (PAW, 480 eV, dipole correction) relaxed up to 6 Å on each side of the interface, and the same atoms of each slab alone, for up to three pairs of endings. The values are those of the pair with the highest work of separation less the cost of its two cuts, which is the potential's less what the bare slabs gain in DFT.", "check_against_measurements": {"summary": "The works were compared with published values for 30 pairs. The 6 pairs of solid elements, whose values rest on estimated surface energies, were 0.27 J/m² off (root mean square), but the 24 of a metal on a carbide, nitride or boride, mostly measured as liquid drops and then raised by 28% (the median by which the solid metals' calculated surface energies exceed their liquids' measured surface tensions), were 1.3 J/m² too high on average, and their differences hardly beat predicting none (1.15 against 1.26 J/m²). The work functions of 41 faces, nearly all of elements, were 0.31 eV off, and 0.11 eV too low on average. Works between other compounds, and the distance, are unchecked. About a fifth of the library was added after this comparison: most of its magnets, ordered alloys and semimetals, every crystal of over 24 atoms, and those with Pr, Nd or a noble gas.", "properties": {"work of separation": {"bar": "missed, with an error in a change of 1.18 J/m², against a bar of 0.45 and 1.44 for predicting no change", "least_change_taken_as_resolved": "1.45 J/m²"}, "contact potential": {"bar": "missed, with an error in a change of 0.41 eV, against a bar of 0.30 and 0.82 for predicting no change", "least_change_taken_as_resolved": "0.45 eV"}}}, "warnings": ["Nothing tests how far the two crystals would react in time, or whether this interface could be grown. Other faces, endings or oxygen contents can give very different values."], "caution": "Some of these results are doubtful; see the notes after them.", "substrate": {"formula": "PdHg", "space_group": "P4/mmm", "lattice_lengths_A": [3.03, 3.03, 3.791], "face": "(110)", "cells_in_the_ending": 1, "outer_planes_before_relaxing": "PdHg, PdHg at 2.1 Å", "on_the_relaxed_bare_face": "each element's outermost atom lies at a depth of 0.0 Å for Hg and 0.3 Å for Pd", "bare_work_function_eV": 4.51}, "film": {"formula": "V2B3", "space_group": "Cmcm", "lattice_lengths_A": [3.02, 18.328, 2.968], "face": "(111)", "cells_in_the_ending": 1, "outer_planes_before_relaxing": "V₂B, B at 0.3 Å, VB₂ at 0.8 Å, VB₂ at 1.6 Å", "on_the_relaxed_bare_face": "each element's outermost atom lies at a depth of 0.0 Å for B and 0.1 Å for V", "note": "The lattice lengths are the unstrained crystal's, and the bare levels the strained film's.", "bare_work_function_eV": 4.85}, "fit": "2 cells of V₂B₃(111) on 5 of PdHg(110), with [10-1] along [1-1-2], in 81.2 Å² and 160 atoms; the film is strained by +3.3% and +0.6% in the plane and −0.4% along its normal", "values": {"work_of_separation_J_per_m2": 2.36, "shortest_distance_across_A": 2.08, "contact_potential_eV": 0.34}, "standard_errors": {"work_of_separation_J_per_m2": 0.01, "contact_potential_eV": 0.04, "shortest_distance_across_A": 0.01}, "definitions": {"work_of_separation_J_per_m2": "The energy to part the interface into two relaxed slabs, with the film still strained.", "shortest_distance_across_A": "The shortest distance between an atom of the substrate and one of the film.", "contact_potential_eV": "The film's work function less the substrate's, on the bare faces that join.", "standard_errors": "Rough allowances for tied endings, a field in a slab, charge in r²SCAN's bands or a semimetal's gap on the k-mesh. They aren't statistical, and leave out the method's own error."}, "search": ["the learned potential PET-MAD, with D3's dispersion, relaxed 30 placings of 3 pairs of endings, and has a work of separation of 2.48 J/m² for this one", "PdHg ends, before relaxing and in one cell of its face, in PdHg, PdHg at 2.1 Å", "V₂B₃ ends, before relaxing and in one cell of its face, in V₂B, B at 0.3 Å, VB₂ at 0.8 Å, VB₂ at 1.6 Å", "PdHg's (110) is (100) on the fcc-like axes that are often used for it"], "other_endings": ["in the same DFT with V₂B₃ ending in VB₂, V₂B at 0.7 Å, B at 0.9 Å, VB₂ at 1.4 Å, which ranks 0.03 J/m² behind: contact potential +0.26 eV and work of separation 2.34 J/m², with a bare work function of 4.78 eV for V₂B₃ and B–Pd nearest across (its joined cell's furthest atom, of Pd, moved 0.62 Å)", "in the same DFT with V₂B₃ ending in VB₂, VB₂ at 0.9 Å, V₂B at 1.5 Å, B at 1.7 Å, which ranks 0.25 J/m² behind: contact potential +0.15 eV and work of separation 2.11 J/m², with a bare work function of 4.67 eV for V₂B₃ and B–Pd nearest across (its joined cell's furthest atom, of Pd, moved 1.17 Å)", "another pair of endings ties with the first, in this ranking or in the potential's alone, so its values could have come first"], "bonding": "shortest distance across 2.08 Å (B–Pd, the film's atom first); contacts within 1.17 times their covalent radii and 0.7 Å of both atoms' shortest: B–Pd 8.6 per nm² at 2.08–2.31 Å, B–Hg 2.5 per nm² at 2.43–2.47 Å, V–Hg 7.4 per nm² at 2.57–3.29 Å, V–Pd 6.2 per nm² at 2.65–2.86 Å", "structure": {"cell_A": [[-7.581, 4.285, 0.0], [-3.791, -8.57, 0.0], [0.0, 0.0, 35.84]], "symbols": "Pd Hg Pd Hg Pd Hg Pd Hg Pd Hg Pd Hg Pd Hg Pd Hg Pd Hg Pd Hg Pd Hg Pd Hg Pd Hg Pd Hg Pd Hg Pd Hg Pd Hg Pd Hg Pd Hg Pd Hg Pd Hg Pd Hg Pd Hg Pd Hg Pd Hg Pd Hg Pd Hg Pd Hg Pd Hg Pd Hg B V B B V B B V V B B V B B V B B V V B B V B B V B B V V B B V B B V B B V V B B V B B V B B V V B B V B B V B B V V B B V B B V B B V V B B V B B V B B V V B B V B B V B B V V B B V B B V B B V V B", "substrate_atoms": 60, "positions_from_the_learned_potential_A": [[-7.59, -2.14, 6.95], [-5.69, -4.29, 6.6], [-7.59, -4.28, 8.93], [-5.69, -2.14, 8.95], [-7.58, -2.14, 11.07], [-5.69, -4.29, 11.06], [-7.58, -4.26, 13.24], [-5.71, -2.18, 13.22], [-7.66, -2.11, 15.44], [-5.71, -4.15, 15.6], [-8.05, -3.96, 17.68], [-6.1, -1.96, 17.85], [-7.59, 2.14, 6.95], [-5.69, -0.0, 6.6], [-7.59, 0.0, 8.93], [-5.69, 2.14, 8.95], [-7.58, 2.14, 11.07], [-5.69, -0.0, 11.06], [-7.59, -0.02, 13.17], [-5.68, 2.15, 13.21], [-7.64, 2.06, 15.23], [-5.75, -0.1, 15.32], [-7.58, 0.35, 17.71], [-5.48, 2.12, 17.05], [-3.8, -2.14, 6.95], [-1.9, -4.29, 6.6], [-3.8, -4.28, 8.93], [-1.9, -2.14, 8.95], [-3.79, -2.14, 11.07], [-1.9, -4.29, 11.06], [-3.81, -4.26, 13.25], [-1.93, -2.17, 13.18], [-3.82, -2.14, 15.34], [-1.92, -4.3, 15.41], [-4.56, -4.04, 18.72], [-2.35, -2.45, 17.62], [-3.8, 2.14, 6.95], [-1.9, -0.0, 6.6], [-3.8, 0.0, 8.93], [-5.69, -6.43, 8.95], [-3.79, 2.14, 11.07], [-1.9, -0.0, 11.06], [-3.82, -0.0, 13.18], [-5.63, -6.4, 13.13], [-7.41, -6.38, 15.15], [-1.93, -0.05, 15.3], [-3.86, -0.1, 17.48], [-5.57, -6.4, 17.33], [-3.8, -6.43, 6.95], [-9.48, -4.29, 6.6], [-0.0, 0.0, 8.93], [-9.48, -2.14, 8.95], [-3.79, -6.43, 11.07], [-9.48, -4.29, 11.06], [-7.59, 4.26, 13.18], [-9.47, -2.13, 13.18], [-3.81, -6.39, 15.25], [-9.57, -4.17, 15.35], [-0.22, -0.44, 17.41], [-9.71, -1.58, 17.87], [-4.82, -4.31, 29.24], [-7.03, -3.98, 29.02], [-5.64, -5.73, 29.04], [-6.27, -0.33, 28.5], [-4.79, -2.24, 28.34], [-7.08, -1.81, 28.55], [-8.92, -4.92, 28.08], [-7.33, -6.5, 27.83], [-2.53, -0.49, 27.66], [-4.76, 0.03, 27.76], [-6.6, -2.98, 27.19], [-5.13, -4.8, 27.04], [-7.49, -4.48, 26.99], [-4.27, -1.17, 26.48], [-6.61, -0.86, 26.33], [-5.16, -2.66, 26.25], [-6.96, -5.71, 25.85], [-9.2, -5.22, 25.8], [-4.36, 0.86, 25.62], [-2.81, -0.79, 25.54], [-4.62, -3.83, 25.1], [-6.96, -3.49, 25.0], [-5.5, -5.32, 24.91], [-6.09, 0.13, 24.37], [-4.64, -1.69, 24.28], [-6.98, -1.36, 24.18], [-8.77, -4.4, 23.78], [-7.23, -6.05, 23.7], [-2.39, 0.03, 23.53], [-4.63, 0.52, 23.45], [-6.44, -2.51, 23.01], [-4.98, -4.33, 22.91], [-7.32, -4.0, 22.82], [-4.12, -0.71, 22.29], [-6.45, -0.38, 22.2], [-5.01, -2.19, 22.06], [-6.8, -5.23, 21.69], [-9.05, -4.76, 21.63], [-4.2, 1.34, 21.45], [-2.65, -0.33, 21.38], [-4.44, -3.34, 20.87], [-6.81, -3.02, 20.85], [-5.36, -4.85, 20.7], [-5.94, 0.6, 20.12], [-4.44, -1.17, 20.17], [-6.83, -0.85, 19.92], [-8.63, -3.98, 19.68], [-7.11, -5.64, 19.59], [-2.21, 0.49, 19.45], [-4.44, 1.0, 19.3], [-8.61, -2.17, 29.24], [-3.24, -6.12, 29.02], [-9.43, -3.59, 29.04], [-2.48, -2.47, 28.5], [-8.58, -0.1, 28.34], [-3.29, -3.96, 28.55], [-5.13, -7.06, 28.08], [-11.12, -4.36, 27.83], [-6.32, 1.66, 27.66], [-0.97, -2.11, 27.76], [-2.81, -5.12, 27.19], [-8.92, -2.66, 27.04], [-3.7, -6.62, 26.99], [-8.06, 0.97, 26.48], [-2.82, -3.0, 26.33], [-8.95, -0.52, 26.25], [-10.75, -3.57, 25.85], [-5.41, -7.37, 25.8], [-0.57, -1.28, 25.62], [-6.6, 1.35, 25.54], [-8.41, -1.69, 25.1], [-3.17, -5.63, 25.0], [-9.29, -3.17, 24.91], [-2.3, -2.01, 24.37], [-8.43, 0.45, 24.28], [-3.19, -3.5, 24.18], [-4.98, -6.54, 23.78], [-11.02, -3.91, 23.71], [-6.18, 2.18, 23.53], [-0.84, -1.62, 23.46], [-2.64, -4.66, 23.02], [-8.76, -2.19, 22.93], [-3.53, -6.14, 22.83], [-7.91, 1.43, 22.3], [-2.67, -2.52, 22.21], [-8.78, -0.06, 22.08], [-10.57, -3.08, 21.69], [-5.26, -6.89, 21.62], [-0.41, -0.79, 21.47], [-6.44, 1.8, 21.38], [-8.24, -1.2, 20.83], [-2.99, -5.18, 20.88], [-9.12, -2.68, 20.69], [-2.14, -1.57, 20.17], [-8.25, 0.97, 20.21], [-2.95, -3.07, 20.01], [-4.83, -6.15, 19.64], [-10.85, -3.45, 19.58], [-6.06, 2.68, 19.47], [-0.64, -1.12, 19.36]], "relaxed_positions_A": [[-7.59, -2.14, 6.95], [-5.69, -4.29, 6.6], [-7.59, -4.28, 8.93], [-5.69, -2.14, 8.95], [-7.58, -2.14, 11.07], [-5.69, -4.29, 11.06], [-7.58, -4.26, 13.24], [-5.72, -2.18, 13.23], [-7.64, -2.12, 15.4], [-5.71, -4.15, 15.67], [-8.04, -3.93, 17.67], [-6.11, -1.98, 17.89], [-7.59, 2.14, 6.95], [-5.69, -0.0, 6.6], [-7.59, 0.0, 8.93], [-5.69, 2.14, 8.95], [-7.58, 2.14, 11.07], [-5.69, -0.0, 11.06], [-7.58, -0.01, 13.15], [-5.64, 2.16, 13.21], [-7.58, 2.08, 15.18], [-5.74, -0.1, 15.33], [-7.59, 0.38, 17.64], [-5.44, 2.14, 17.06], [-3.8, -2.14, 6.95], [-1.9, -4.29, 6.6], [-3.8, -4.28, 8.93], [-1.9, -2.14, 8.95], [-3.79, -2.14, 11.07], [-1.9, -4.29, 11.06], [-3.8, -4.26, 13.24], [-1.92, -2.16, 13.18], [-3.83, -2.14, 15.29], [-1.88, -4.27, 15.4], [-4.5, -4.1, 18.71], [-2.42, -2.46, 17.63], [-3.8, 2.14, 6.95], [-1.9, -0.0, 6.6], [-3.8, 0.0, 8.93], [-5.69, -6.43, 8.95], [-3.79, 2.14, 11.07], [-1.9, -0.0, 11.06], [-3.8, 0.0, 13.18], [-5.62, -6.39, 13.14], [-7.38, -6.38, 15.15], [-1.93, -0.07, 15.33], [-3.88, -0.11, 17.48], [-5.54, -6.48, 17.35], [-3.8, -6.43, 6.95], [-9.48, -4.29, 6.6], [-0.0, 0.0, 8.93], [-9.48, -2.14, 8.95], [-3.79, -6.43, 11.07], [-9.48, -4.29, 11.06], [-7.59, 4.27, 13.18], [-9.47, -2.12, 13.2], [-3.82, -6.34, 15.25], [-9.61, -4.15, 15.39], [-0.24, -0.57, 17.42], [-9.72, -1.61, 17.82], [-4.84, -4.31, 29.28], [-7.05, -3.99, 29.06], [-5.66, -5.74, 29.08], [-6.29, -0.34, 28.54], [-4.81, -2.25, 28.37], [-7.1, -1.82, 28.59], [-8.94, -4.92, 28.11], [-7.35, -6.51, 27.87], [-2.55, -0.49, 27.7], [-4.78, 0.02, 27.8], [-6.62, -2.98, 27.23], [-5.15, -4.81, 27.08], [-7.51, -4.49, 27.03], [-4.29, -1.18, 26.51], [-6.64, -0.87, 26.37], [-5.18, -2.67, 26.29], [-6.98, -5.72, 25.89], [-9.22, -5.23, 25.83], [-4.39, 0.86, 25.66], [-2.83, -0.8, 25.57], [-4.64, -3.84, 25.14], [-6.98, -3.5, 25.04], [-5.52, -5.32, 24.95], [-6.11, 0.13, 24.41], [-4.66, -1.7, 24.31], [-7.0, -1.36, 24.22], [-8.8, -4.41, 23.81], [-7.25, -6.05, 23.73], [-2.41, 0.03, 23.58], [-4.64, 0.52, 23.49], [-6.46, -2.52, 23.03], [-5.0, -4.33, 22.93], [-7.34, -4.01, 22.85], [-4.14, -0.71, 22.33], [-6.47, -0.38, 22.22], [-5.03, -2.2, 22.09], [-6.83, -5.24, 21.71], [-9.08, -4.76, 21.66], [-4.22, 1.33, 21.47], [-2.66, -0.33, 21.42], [-4.47, -3.35, 20.88], [-6.86, -3.02, 20.88], [-5.39, -4.85, 20.71], [-5.97, 0.6, 20.12], [-4.43, -1.16, 20.21], [-6.85, -0.84, 19.96], [-8.64, -3.98, 19.66], [-7.13, -5.64, 19.57], [-2.23, 0.48, 19.47], [-4.45, 1.0, 19.29], [-8.63, -2.17, 29.28], [-3.26, -6.13, 29.06], [-9.46, -3.6, 29.08], [-2.5, -2.48, 28.54], [-8.6, -0.11, 28.37], [-3.31, -3.96, 28.59], [-5.15, -7.07, 28.11], [-11.14, -4.37, 27.87], [-6.34, 1.65, 27.7], [-0.99, -2.12, 27.8], [-2.83, -5.13, 27.23], [-8.94, -2.67, 27.08], [-3.72, -6.63, 27.03], [-8.08, 0.97, 26.51], [-2.84, -3.01, 26.37], [-8.97, -0.53, 26.29], [-10.77, -3.57, 25.89], [-5.43, -7.37, 25.83], [-0.59, -1.28, 25.66], [-6.62, 1.34, 25.57], [-8.43, -1.69, 25.14], [-3.19, -5.64, 25.04], [-9.31, -3.18, 24.95], [-2.32, -2.01, 24.41], [-8.45, 0.45, 24.31], [-3.21, -3.51, 24.22], [-5.01, -6.55, 23.81], [-11.05, -3.91, 23.74], [-6.2, 2.18, 23.58], [-0.85, -1.63, 23.5], [-2.66, -4.66, 23.04], [-8.78, -2.19, 22.95], [-3.55, -6.15, 22.86], [-7.92, 1.43, 22.34], [-2.69, -2.53, 22.24], [-8.8, -0.07, 22.11], [-10.59, -3.09, 21.72], [-5.29, -6.9, 21.66], [-0.42, -0.79, 21.5], [-6.45, 1.8, 21.41], [-8.28, -1.2, 20.83], [-3.02, -5.18, 20.91], [-9.16, -2.68, 20.69], [-2.15, -1.57, 20.19], [-8.25, 0.97, 20.25], [-2.97, -3.07, 20.05], [-4.85, -6.15, 19.66], [-10.89, -3.46, 19.6], [-6.06, 2.69, 19.49], [-0.65, -1.13, 19.39]], "largest_force_eV_per_A": 0.021}, "notes_on_the_results": {"warnings": ["The joined cell has rearranged, moving an atom of Pd in PdHg by 1.4 Å, and another search could end elsewhere."]}, "run_times": ["structure search with the learned potential PET-MAD and D3 (160 atoms): 219 s on 16 vCPUs (Intel Xeon).", "r²SCAN+rVV10 relaxation of a slab in our DFT code, 7 runs (60 to 160 atoms): 68 to 691 s each on 16 vCPUs (AMD EPYC, Intel Xeon).", "r²SCAN+rVV10 single point of a slab in our DFT code, 7 runs (60 to 160 atoms): 73 to 932 s each on 16 vCPUs (Intel Xeon)."]}